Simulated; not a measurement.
{"formula": "CuNbF6", "space_group": "Fm-3m", "property": "relaxed structure and formation energy", "method": {"name": "r²SCAN", "program": "dft", "known_error": "On oxides and halides in our tests, it missed measured formation enthalpies by 0.07 eV per atom and volumes by 1% on average. Its competing phases and elements may have used one too. Put on one zero, their energies agreed within 0.13 meV per atom in nine of ten, but about one magnetic run in fifty ended in another state."}, "notes": ["The hull is built from a list of measured and predicted phases of these elements, in the same method. Most of those were relaxed by a learned potential and then loosely by DFT, which in a few left the potential's cell as it was.", "In our tests the cohesive energies of 22 transition metals missed by 0.4 eV per atom on average, and a compound carries its elements' errors in proportion.", "The formation energy is relative to fcc Cu, bcc Nb and F₂ molecules.", "Our list of phases has no other structure of this formula, so none was compared.", "r²SCAN puts Cu's and Ag's filled d levels too high, so such a compound's gap is typically 1 to 2 eV too narrow, and can close."], "caution": "Some of these results are doubtful; see the notes after them.", "structure": {"cell": {"a": 8.13}, "sites": [["Cu", "4a", 0, 0, 0], ["Nb", "4b", 0.5, 0.5, 0.5], ["F", "24e", 0.2643, 0, 0]], "relaxed_in": "r²SCAN", "before_relaxation": {"source": "a calculated one from the Open Quantum Materials Database", "space_group": "Fm-3m", "cell": {"a": 7.986}, "sites": [["Cu", "4a", 0, 0, 0], ["Nb", "4b", 0.5, 0.5, 0.5], ["F", "24e", 0.2581, 0, 0]]}}, "values": {"formation_energy_eV_per_atom": -2.802, "energy_above_hull_meV_per_atom": 46, "cohesive_energy_eV_per_atom": 4.75, "band_gap_eV": 0.7, "gap_is_direct": true, "least_direct_gap_eV": 0.7, "density_g_per_cm3": 3.34, "volume_Å3_per_atom": 16.79, "magnetic_order": "none", "dimensions_of_bonding": 3, "is_polar": false, "nearest_neighbours_Å": {"Nb–F": 1.92, "Cu–F": 2.15}, "neighbours": {"Cu": "6 F at 2.15 Å [CuF₆ octahedron]", "Nb": "6 F at 1.92 Å [NbF₆ octahedron]", "F": "1 Nb at 1.92 Å and 1 Cu at 2.15 Å (Nb–F–Cu 180°)"}, "lowest_mixture_of_other_formulas": [{"formula": "NbF5", "space_group": "C2/m", "share_of_atoms": 0.75, "formation_energy_eV_per_atom": -3.339, "structure_is_from": "the Materials Project"}, {"formula": "CuF2", "space_group": "P2_1/c", "share_of_atoms": 0.188, "formation_energy_eV_per_atom": -1.833, "structure_is_from": "the Materials Project"}, {"formula": "Cu", "share_of_atoms": 0.062}], "energy_above_that_mixture_meV_per_atom": 46}, "notes_on_the_results": {"notes": ["A learned potential took the relaxation's first steps, and DFT finished it. Its relaxation looked for no distortion of lower symmetry, except any that an order of spins or orbitals brings. A separate calculation of its harmonic phonons, in the same method, gave an imaginary mode. That may mean that the crystal would distort at 0 K. These values are for the structure as given.", "Through its 6 F, Cu shares corners with 6 Nb. Through its 6 F, Nb shares corners with 6 Cu.", "The relaxed crystal is itself among the listed phases, one from OQMD.", "No moments survive from a start with parallel spins.", "The band gap is direct, at L."]}, "run_times": {"relaxation_and_ground_state": ["The learned potential PET-MAD, first guess at the structure, which DFT may not use (8 atoms): 14 s on 4 vCPUs (AMD EPYC).", "r²SCAN single point, 3 runs (8 atoms): from 6 s (8×8×8 k-mesh) to 9 s (4×4×4 k-mesh, spin-polarised) on 4 vCPUs (AMD EPYC), summing to 21 s.", "r²SCAN relaxation (8 atoms, 5×5×5 k-mesh, 5 steps): 7 s on 4 vCPUs (AMD EPYC).", "r²SCAN single point with band energies, 2 runs (8 atoms, 6×6×6 k-mesh): 6 s (bands at 4 k-points) and 7 s (bands at 47 k-points) on 4 vCPUs (AMD EPYC).", "Together these used 3.7 vCPU-minutes."]}}